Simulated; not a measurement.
{"formula": "GdAgSi", "space_group": "P-62m", "property": "electric field gradients and quadrupole couplings", "method": {"name": "r²SCAN", "program": "dft", "known_error": "In our tests on 74 crystals, none a known magnet or with a U, 83 quadrupole couplings lay typically 10% from the measured ones, but small ones can be far off, and in four salts with nearly degenerate d orbitals Fe's Mössbauer splittings were mostly 1.6 to 3 times too large."}, "notes": ["The gradients are for atoms at rest. Vzz is the tensor's principal value of largest size. A coupling is the size of eQVzz/h, for the isotope's tabulated quadrupole moment Q (Stone, IAEA, INDC(NDS)-0833, 2021). A site's number counts its element's sites in the structure's order.", "Spin–orbit coupling is left out, which can move the gradients at and beside Gd. In our tests it moved some heavy elements' by next to nothing, and Bi's in Bi₂Se₃ by over half.", "The gradient at Gd is less sure than the known error says: in our tests on three metals, Gd's was 0.4 to 1.6 times the measured one.", "The remaining notes are on the crystal's structure and ground state.", "r²SCAN can choose the wrong magnetic order in a metal."], "caution": "Some of these results are doubtful; see the notes after them.", "values": {"sites": {"Gd": {"Vzz_1e21_V_per_m2": 7.83, "asymmetry": 0.43, "Vzz_axis": "at right angles to c (towards a neighbouring Si)", "isotope": "155Gd", "quadrupole_coupling_size_MHz": 240, "highest_NQR_line_MHz": 124}, "Ag": {"Vzz_1e21_V_per_m2": -1.67, "asymmetry": 0.21}, "Si1": {"Vzz_1e21_V_per_m2": 2.02, "asymmetry": 0.05}, "Si2": {"Vzz_1e21_V_per_m2": -3.01, "asymmetry": 0.02}}}, "structure": {"cell": {"a": 7.087, "c": 4.226}, "sites": [["Gd", "3f", 0.4173, 0, 0], ["Ag", "3g", 0.7512, 0, 0.5], ["Si", "1a", 0, 0, 0], ["Si", "2d", "1/3", "2/3", 0.5]], "relaxed_in": "r²SCAN", "starting_structure": "a calculated one from the Materials Project"}, "ground_state": {"method": "r²SCAN", "program": "dft", "energy_above_hull_meV_per_atom": 0, "magnetic_order": "antiferromagnetic", "kind_of_order_is_decided_in_this_method": false}, "notes_on_the_results": {"notes": ["At Ag, Si1 and Si2, a coarser mesh of k-points may change the gradient by up to a quarter, or by 0.04 × 10²¹ V/m² where it is small.", "The gradients are those of the magnetic state, whose order, uneven filling of the orbitals or slight distortion can give a site a gradient or an asymmetry that the structure's symmetry forbids. Where it makes a site's atoms differ, the largest is given. Vzz runs from +7.56 to +7.83 at Gd, from −1.67 to −1.59 at Ag and from −3.01 to −2.84 at Si2. An NQR line leaves out the hyperfine field of that order, which would split it.", "The remaining notes are on the crystal's structure and ground state.", "Learned potentials relaxed some other structures of this formula and put them higher, and DFT didn't calculate them, so one may still be lower.", "The magnetic order is undecided, since the lowest states are too close to rank with confidence."]}, "run_times": {"this_property": ["r²SCAN single point with electric field gradients, 2 runs (18 atoms, spin-polarised): 72 s (240 k-points) and 2.2 min (504 k-points) on 16 vCPUs (AMD EPYC)."]}}